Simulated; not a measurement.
{"formula": "Rb2BaNp2O7", "space_group": "I4/mmm", "property": "magnetic ground state among collinear orders", "method": {"name": "r²SCAN", "program": "dft", "known_error": "On compounds of Ce, Yb and the actinides in our tests, it told rightly whether a magnet has a net moment or is an antiferromagnet in 29 of 41, and gave moments to 30 of 43 that have no magnetic order."}, "notes": ["The moments are spins alone, and a site's is that within a sphere whose radius is about 0.4 of its atom's shortest bond.", "A label such as O2 counts that element's sites, in the structure's order.", "The values with spin–orbit coupling rest on a further run, with no atom moved and the spins started along c. All the others leave it out. A small change in an actinide's spin doesn't show that the coupling matters little.", "A partly filled 5f shell has several states in r²SCAN, and a calculation can end in one that is up to 0.1 eV per atom above the lowest, with another gap and another ranking of the magnetic orders.", "The moments on neptunium are the spins alone, without the orbital moment, which opposes the spin and is usually as large or larger. The real moments on neptunium, and their order, may be quite different, or they may vanish.", "r²SCAN puts the filled 5f levels of neptunium too high and the empty ones too low, so the real gap may be much wider than r²SCAN's, as it was by 1.5 to 2 eV in our tests of three dioxides.", "With spin–orbit coupling a gap in r²SCAN is usually too narrow, so it needn't be nearer the real one than the gap without."], "caution": "Some of these results are doubtful; see the notes after them.", "values": {"magnetic_order": "antiferromagnetic", "kind_of_order_is_decided_in_this_method": true, "net_moment_μB_per_formula_unit": 0.0, "site_moments_μB": {"Np": [1.71, -1.71], "O2": [0.1, -0.1], "O3": [0.04, -0.04, 0.02, -0.02]}, "with_spin_orbit": {"sizes_of_spin_moments_μB": {"Np": 1.6}}, "without_it_on_the_same_k_points": {"sizes_of_spin_moments_μB": {"Np": 1.71}}, "list_of_orders_from_another_structure_or_filling": [{"order": "spins opposed in none of the Np–Np pairs at 4.32 Å, half at 4.37 Å and half at 7.61 Å", "energy_meV_per_magnetic_atom": -108}, {"order": "spins opposed in all of the Np–Np pairs at 4.32 Å, none at 4.37 Å and none at 7.61 Å", "energy_meV_per_magnetic_atom": -17.2}, {"order": "the ground state's order (spins opposed in all of the Np–Np pairs at 4.32 Å, none at 4.37 Å and all at 7.61 Å)", "energy_meV_per_magnetic_atom": -17.1}, {"order": "spins opposed in all of the Np–Np pairs at 4.32 Å, all at 4.37 Å and half at 7.61 Å", "energy_meV_per_magnetic_atom": -16.9}, {"order": "parallel spins", "energy_meV_per_magnetic_atom": 0}]}, "structure": {"cell": {"a": 4.387, "c": 22.496}, "sites": [["Rb", "4e", 0, 0, 0.1903], ["Ba", "2a", 0, 0, 0], ["Np", "4e", 0, 0, 0.4042], ["O", "2b", 0, 0, 0.5], ["O", "4e", 0, 0, 0.3174], ["O", "8g", 0, 0.5, 0.0872]], "relaxed_in": "r²SCAN", "starting_structure": "a calculated one from the Alexandria database"}, "ground_state": {"method": "r²SCAN", "program": "dft", "energy_above_hull_meV_per_atom": 9}, "notes_on_the_results": {"notes": ["By their coarse meshes of k-points, the list's energies can be several meV off.", "Spins are opposed in all of the Np–Np pairs at 4.31 Å and in none at 4.39 Å. The spins form alternating (001) layers, 4.3 to 6.9 Å apart. The pairs that O bridges at over 140° are Np–O–Np at 4.31 Å (180°), all opposed; and Np–O–Np at 4.39 Å (170°), all parallel.", "This is the lowest state found from nine collinear starts. The list's distances and energies, per Np, are from rougher runs with fewer k-points, on the structure to which parallel spins first relaxed. With the two compared states relaxed and with the full k-points, this state lies 9.4 meV per Np below parallel spins. The order that is lowest in the list ends 14.8 meV per Np above this one. The list leaves out further states, from −16.9 up. In the list, the states at −17.2, −17.1 and 0 are metals.", "Parallel spins gain 125 meV per Np by a distortion that changes the crystal's symmetry, to which an opposed order led, and the comparison allows for that. Much of that gain may come from another filling of the f orbitals, and not from the atoms' moves.", "A distortion to a lower symmetry strains the crystal by up to 0.5% and shifts atoms by up to 0.04 Å, which is averaged out in the structure that is given. Before that averaging, Np has 6 O at 1.95 to 2.21 Å.", "The list is from before parallel spins gained 125 meV per Np, so its differences hold much of that gain, and aren't couplings of the spins."]}}